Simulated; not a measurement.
{"formula": "InGaN2", "space_group": "I-42d", "property": "point defect", "of": {"defect": "O on N's site"}, "method": {"name": "HSE06 supercell at one k-point, with the atoms held where r²SCAN left them after a search in PBEsol, and corrected for its size", "program": "VASP 6.6.1, with our DFT code for the band gap and the permittivities, and pydefect 0.10.1 for the correction", "known_error": "Twenty donors' levels were 0.13 eV from measured ones on average, but the eight deeper than 0.1 eV were 0.3 off and the worst 1.2."}, "notes": ["Charges from +1 to −1 were calculated, in a supercell of 64 atoms whose images lie 9.5 Å apart. There, at one mean-value k-point, away from Γ, VASP relaxed ten defect structures with PBEsol, and then, with r²SCAN, the best at each charge that the defect held. A relaxation stops, often at its first step in the second functional, once it is predicted to gain under 4 meV more in the first or 8 meV in the second, and that gain is counted. One that runs out of steps may have up to 50 meV left. The size correction (after Kumagai and Oba) uses a static permittivity of 12.0 to 12.3 by axis.", "Only the nearest neighbours are listed, so longer bonds may be left out.", "A shallow level's depth isn't the hybrid's own, since the model takes its mass and permittivity from the study in r²SCAN."], "caution": "Some of these results are doubtful; see the notes after them.", "structure": {"cell": {"a": 4.771, "c": 9.364}, "sites": [["In", "4a", 0, 0, 0], ["Ga", "4b", 0, 0, 0.5], ["N", "8d", 0.2863, 0.25, 0.125]], "relaxed_in": "r²SCAN", "starting_structure": "a calculated one from the Alexandria database"}, "values": {"host_band_gap_eV": 1.5, "stable_charges": [1, 0], "transition_levels": [{"charges": "+1/0", "above_valence_band_eV": 1.49, "below_conduction_band_eV": 0.01, "kind": "shallow donor"}]}, "ground_state": {"method": "r²SCAN", "program": "our DFT code", "energy_above_hull_meV_per_atom": 33, "magnetic_order": "none"}, "notes_on_the_results": {"notes": ["VASP then ran HSE06 on two of the defect's structures and on the perfect cell, with the atoms held. Those are the states that were stable in r²SCAN or might become so, and the hybrid hasn't tested any other charge. The valence-band top is the perfect cell's highest level, moved by r²SCAN's step from its k-point to the true top, and the gap of 1.5 eV is HSE06's by our DFT code.", "As the Fermi level rises through the gap, the defect's charge goes from +1 to 0. (+1/0) is shallow: no deeper state of its electron was found, and a hydrogen-like model with a calculated band mass of 0.11 free-electron masses binds it by roughly 0.01 eV. No negative state was found to be stable in the gap.", "Counting from the valence-band top, the study from r²SCAN's energies, in the same gap, has (+1/0) shallow, about 0.01 eV from the conduction-band bottom by a hydrogen-like model.", "At a charge of +1, it has 2 Ga at 2.02 Å and 2 In at 2.22 Å, where N had 2 Ga at 1.96 Å and 2 In at 2.16 Å.", "In HSE06 some of the charge is in a band at a charge of 0, so that state is left out.", "At a charge of −1 the extra electrons spread widely from each of the search's usual starting structures that settled in PBEsol, whose conduction band lies too low. So four distorted starting structures were relaxed again at a k-point where that band lies 1.04 eV higher. None gave a settled structure with those electrons localised in the gap. A DX centre isn't ruled out.", "These further numbers aren't settled. A state at a charge of 0 isn't counted, since some of the charge is in a band. If it is counted, then by HSE06's own states, at +1 and 0, (+1/0) lies 0.81 eV inside the conduction band. The energy of so spread an electron depends on the cell. At its one k-point, the perfect crystal's lowest empty level lies 1.24 eV above the conduction-band bottom, and the electron gains up to 0.15 eV by exchange with itself.", "The remaining notes are on the crystal's structure and ground state.", "At its size, the gap in r²SCAN is typically 20 to 40% too narrow, by our tests, and can be under half the real one."]}, "run_times": {"this_property": ["Our DFT code, r²SCAN single point (8 atoms, 5×5×5 k-mesh): 7 s on 4 vCPUs (AMD EPYC).", "Our DFT code, HSE06 single point (8 atoms, 147 k-points): 8.5 min on 16 vCPUs (AMD EPYC).", "Our DFT code, r²SCAN single point with band energies (8 atoms, 6×6×6 k-mesh, bands at 4 k-points): 8 s on 4 vCPUs (AMD EPYC).", "Our DFT code, r²SCAN DFPT Γ-point phonons, permittivity and Born charges with their ground state (8 atoms, 400 k-points, further k-points of its own for the field's response): 30 s on 16 vCPUs (AMD EPYC).", "pydefect, finite-size charge corrections, 10 runs: 2 to 3 s each on 4 vCPUs (AMD EPYC), summing to 22 s.", "Its runs, timed or not, include those on the perfect crystal, and the semilocal search for the defect's structures."]}}